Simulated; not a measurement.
{"formula": "Ca2MgIr2", "space_group": "C2/c", "property": "Mössbauer parameters", "of": {"nucleus": "193Ir"}, "method": {"name": "r²SCAN", "program": "dft", "known_error": "These runs use the DFT code's usual PAW data, as the ground state did."}, "notes": ["The hyperfine field rests on the calculated magnetic order, leaves out its orbital and dipolar parts, which can be as large, and isn't given as a value. It has hardly been tested at this nucleus, and may be several times off.", "Spin–orbit coupling is left out, which can move the gradients at and beside Ir. In our tests it moved some heavy elements' by next to nothing, and Bi's in Bi₂Se₃ by over half.", "The gradients are those of the magnetic state, whose order, uneven filling of the orbitals or slight distortion can give a site a gradient or an asymmetry that the structure's symmetry forbids."], "caution": "The crystal's structure or ground state is in some doubt; see the notes after the results.", "structure": {"cell": {"a": 9.796, "b": 5.671, "c": 8.049, "beta": 103.67}, "sites": [["Ca", "8f", 0.1496, 0.1416, 0.1486], ["Mg", "4e", 0, 0.6103, 0.25], ["Ir", "8f", 0.1391, 0.354, 0.5089]], "relaxed_in": "r²SCAN", "starting_structure": "a calculated one from the Alexandria database"}, "values": {"sites": {"Ir": {"isomer_shift_mm_per_s": 1.71, "quadrupole_splitting_mm_per_s": -2.86, "Vzz_1e21_V_per_m2": -17.0, "asymmetry": 0.74, "Vzz_axis": "towards a neighbouring Ir", "contact_hyperfine_field_T": null}}}, "ground_state": {"method": "r²SCAN", "program": "dft", "energy_above_hull_meV_per_atom": 49, "magnetic_order": "ferromagnetic", "kind_of_order_is_decided_in_this_method": false}, "notes_on_the_results": {"notes": ["The parameters are for atoms at rest. Velocities are for the γ ray of 73 keV. The splitting has the sign of eQVzz, for the ground level's tabulated quadrupole moment Q of +751 mb (Stone, IAEA, INDC(NDS)-0833, 2021).", "At Ir the calculation gives a contact hyperfine field of +0.6 T, counted as positive along the crystal's net spin moment.", "By Löwdin's projections in the DFT code, Ir's d orbitals hold 8.37 electrons, and dxy + dx²−y² − (dxz + dyz)/2 − dz² is +0.30, with z along the axis of Vzz. These counts move charge from anions to cations, so they compare only between sites with like neighbours, and to about 0.03 electron. A positive imbalance makes Vzz more positive, but uneven p orbitals, which aren't counted, often outweigh it.", "The isomer shift is against Ir metal, from the density at the nucleus by a straight line that is fitted to the measured shifts of 7 sites. So few sites make the known error itself unsure, and five of them are complex ions, which we calculated in salts of our own choice.", "The remaining notes are on the crystal's structure and ground state.", "Another structure of this formula, one from Alexandria in space group Immm, lies 34 meV per atom below the crystal.", "The magnetic order is undecided, since the lowest states are too close to rank with confidence. DFT often gives a metal weak moments that the real one lacks, so this one's may not be real."]}, "run_times": {"this_property": ["r²SCAN single point with electric field gradients (10 atoms, 1,920 k-points, spin-polarised): 3.9 min on 16 vCPUs (Intel Xeon).", "r²SCAN single point with electric field gradients on a coarser k-mesh as a check (10 atoms, 847 k-points, spin-polarised): 2.1 min on 16 vCPUs (Intel Xeon).", "r²SCAN single point (10 atoms, 405 k-points, spin-polarised): 39 s on 16 vCPUs (AMD EPYC).", "Together these used 1.8 vCPU-hours."]}}